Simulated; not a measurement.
{"capacitor": "A film of tetragonal (P4mm) PbZr₀.₅Ti₀.₅O₃ (001), 17 cation planes thick, ending in PbO, at the polar bulk's lattice, between TiN(001) electrodes", "model": "It's a periodic stack at 0 K, which starts as one domain with abrupt, coherent interfaces, though the search may move their outermost anions. One slab of the electrode joins the film's top to the next image's bottom, which shorts the capacitor. The cell's area is 31.8 Å², each plane has 2 of the film's cations, and the electrodes are strained onto it. The alloy is one ordered arrangement, with the same composition in every layer, so its gap can differ from a random alloy's. All but three planes at each face of the film move sideways as one, so in its middle the octahedra can't tilt, nor the film polarise in its plane. Each electrode is centred on the fourfold axis of a simple perovskite's cell, and the stack is held to whatever symmetry it has.", "method": "Plane-wave PAW DFT in VASP 6.6.1 at 520 eV, with 3 irreducible k-points, Gaussian smearing of 0.15 eV and no spin. For each face the learned potential PET-MAD proposed structures, from the registries that keep a simple perovskite's fourfold axis, at one orientation of the electrode. The whole stack's atoms and its third cell vector were then relaxed in r²SCAN+rVV10, with PET-MAD proposing the steps. Every other method is a single point on that structure. A barrier is the distance from the Fermi level to the film's band edge, extrapolated to its outermost cations along the straight line of the electrostatic potential at its middle's atoms, whose slope is the field. In a polar (001) fluorite that line is fitted with a tail from each face, which falls to 31% a plane, so its field is the one that the middle would have without the faces' distortions. r²SCAN+rVV10's edges are those of a crystal that repeats the film's middle, on a Γ-centred mesh and without spin–orbit coupling. Each other method's edges are those, moved by its difference from r²SCAN+rVV10 in the bulk. r²SCAN+rVV10, PBEsol, LDA and RPBE, whose gaps are too small, are each self-consistent in the whole stack, as is TASK, whose gap is wider. The values with HSE06's edges keep r²SCAN+rVV10's potential and Fermi level in the stack. HSE06's shift of the bulk's edges is calculated with the PAW file Pb_d, and everything else with Pb_d_GW. The polarisation is the Berry phase of the crystal that repeats the middle, and the displacement field adds the electrons' response to the film's field, by PBEsol's optical permittivity. A layer's offset is null where it lacks a fifth or more of the bulk's anions. A contact is a pair within 1.2 times the sum of its covalent radii, and isn't a bond where anions lie between two metals.", "known_errors": "These ideal interfaces miss our marks against measured ones, which are rough, oxidised and full of defects. Our 52 barriers with HSE06's edges are a mean of 0.6 eV (28%) off, counting three that we couldn't calculate as wholly wrong, and their changes between electrodes 0.47 eV (94%), with 71% of signs right. In GaN the Fermi level always came out too near the valence band, by up to 1.2 eV. In our own tests, HSE06 in the whole stack differed from its edges alone by a mean of 0.15 eV, and by up to 0.7 (25%). An electrode twice as thick moved two stacks' barriers by up to 0.07 eV (3%), and Quantum ESPRESSO matched VASP's PBEsol barriers to a mean of 0.01 eV (under 1%). The barriers' changes on switching also miss our mark. Eight are a mean of 0.7 eV (130%) from measured ones, which is worse than guessing no change. SrRuO₃'s screening length on BaTiO₃ is 2.1 and 3.4 times two measured ones. An electrode twice as thick moved two stacks' changes by 0.05 eV (14 and 10%). Faces of nearly the same energy can have very different barriers, and the search can miss a lower one. Between HfO₂, Hf₀.₅Zr₀.₅O₂ and ZrO₂ on one electrode, beyond the usual shift between those films, 30% of the barriers differed by over 0.25 eV (14% of their mean), and the worst by 2.5 eV, which can reverse the change on switching. So such a difference may come from the face that was found, and not from the film or electrode.", "numerical_checks": "The relaxation took 10 DFT points, and left a largest force of 0.019 eV/Å. A single point with spin ended with moments of up to 0.16 µB, on Pb, and an energy 0.013 eV a cell lower. A finer k-mesh moves PBEsol's barriers by up to 0.043 eV (1.8% of its gap), and the voltage across the film from 0.432 to 0.405 V (by 6%). Spin moves r²SCAN+rVV10's barriers by up to 0.166 eV (5.9% of its gap), and the voltage across the film from 0.610 to 0.448 V (by 27%).", "doubts": ["The electrode is strained by up to 5.5%.", "Some of these results are doubtful; see the notes after them."], "the_film's_bulk": {"lattice": "stress-free", "atoms_in_its_cell": 10, "that_cell's_r²SCAN+rVV10_edges_A": [5.64, 5.64, 4.257], "angles_deg": [90.0, 90.0, 90.0], "gaps_eV": {"r²SCAN+rVV10": 2.8, "PBEsol": 2.39, "LDA": 2.34, "RPBE": 2.49, "TASK": 3.41, "HSE06": 3.51}, "the_polar_phase's_r²SCAN+rVV10_polarisation_across_the_film_uC_per_cm2": 84.5, "its_PBEsol_optical_permittivity": 6.25}, "the_electrodes": {"crystal": "rock-salt TiN", "face": "TiN(001)", "r²SCAN+rVV10_bulk_a_b_c_A": [4.222, 4.222, 4.222], "principal_strains_to_fit_the_film_percent": [-5.5, -5.5], "atomic_planes": 5, "atoms_in_its_first_plane": {"N": 4, "Ti": 4}}, "on_switching": {"about": "The downward state is the upward one inverted. Each electrode keeps one registry in both polarities, but its bonding can change. Symmetry holds its faces, which may be at a saddle point. The effective screening length is ε₀ times the barrier's change over the displacement field's, and is negative where that bonding outweighs the imperfect screening.", "either_electrode": {"electron_barrier_with_the_polarisation_pointing_away_less_towards_it_eV": {"r²SCAN+rVV10": -0.61, "PBEsol": -0.43, "LDA": -0.39, "RPBE": -0.43, "TASK": -0.8, "the_methods_agree_in_sign": "yes", "PBEsol_on_a_finer_k-mesh": -0.41, "r²SCAN+rVV10_with_spin": -0.45}, "r²SCAN+rVV10_effective_screening_length_A": -0.03}}, "polarised_upwards": {"outcome": "It stays polar, with 105% of the bulk's polarisation across its middle.", "between_the_outermost_cation_planes_A": 34.01, "barriers_at_the_bottom_and_top_eV": {"HSE06's edges on r²SCAN+rVV10's line-up": {"for_electrons": [0.34, 0.95], "for_holes": [3.17, 2.56]}, "r²SCAN+rVV10": {"for_electrons": [0.04, 0.65], "for_holes": [2.76, 2.15]}, "PBEsol": {"for_electrons": [0.02, 0.46], "for_holes": [2.36, 1.93]}, "LDA": {"for_electrons": [0.0, 0.39], "for_holes": [2.33, 1.94]}, "RPBE": {"for_electrons": [0.02, 0.45], "for_holes": [2.46, 2.03]}, "TASK": {"for_electrons": [0.01, 0.81], "for_holes": [3.39, 2.59]}, "PBEsol_on_a_finer_k-mesh": {"for_electrons": [0.07, 0.47], "for_holes": [2.32, 1.91]}, "r²SCAN+rVV10_with_spin": {"for_electrons": [0.03, 0.48], "for_holes": [2.76, 2.32]}}, "upward_field_in_the_film_MV_per_cm": {"r²SCAN+rVV10": 1.8, "PBEsol": 1.3, "LDA": 1.1, "RPBE": 1.3, "TASK": 2.4}, "r²SCAN+rVV10_in_the_middle": {"upward_polarisation_of_its_structure_at_no_field_uC_per_cm2": 88.6, "upward_displacement_field_uC_per_cm2": 89.6, "strain_across_the_film_percent": 0.5}, "r²SCAN+rVV10_cation_planes_from_the_bottom": {"height_A": [0.0, 1.89, 4.25, 6.16, 8.53, 10.44, 12.81, 14.72, 17.09, 19.0, 21.37, 23.28, 25.65, 27.56, 29.91, 31.84, 34.01], "cations'_offset_above_their_layer's_anions_A": [0.58, 0.39, 0.51, 0.38, 0.51, 0.38, 0.51, 0.38, 0.51, 0.38, 0.51, 0.38, 0.51, 0.38, 0.49, 0.41, 0.26], "that_offset_in_the_bulk_A": [0.48, 0.36, 0.48, 0.36, 0.48, 0.36, 0.48, 0.36, 0.48, 0.36, 0.48, 0.36, 0.48, 0.36, 0.48, 0.36, 0.48], "states_at_the_Fermi_level_per_eV_and_cation": [0.099, 0.13, 0.0041, 0.0053, 0.00023, 0.00018, 2.4e-05, 6.5e-06, 1.2e-05, 4.2e-06, 0.0001, 7.5e-05, 0.0011, 0.0016, 0.03, 0.016, 0.54], "cations'_mean_Bader_charge_e": [1.29, 2.43, 1.39, 2.45, 1.4, 2.45, 1.4, 2.45, 1.4, 2.45, 1.4, 2.45, 1.4, 2.45, 1.39, 2.45, 0.77]}, "r²SCAN+rVV10_interfaces": {"bottom": {"outermost_cations_to_the_electrode's_first_plane_A": 2.84, "that_plane's_buckling_A": 0.8, "outermost_non-metals'_heights_beyond_those_cations_A": {"O": [0.55, 0.61]}, "contacts_from_the_film_to_the_electrode": [{"pair": "O–Ti", "per_nm2": 6.3, "shortest_and_mean_A": [1.76, 1.78]}, {"pair": "Pb–Ti", "per_nm2": 18.9, "shortest_and_mean_A": [3.15, 3.5]}], "Bader_charge_of_the_electrode's_nearer_half_e_per_nm2": 2.95, "outermost_non-metals'_mean_Bader_charges_e": {"O": -1.22}, "search": "Of 8 structures relaxed on PET-MAD, no other was distinct and low enough to try in DFT."}, "top": {"outermost_cations_to_the_electrode's_first_plane_A": 2.83, "that_plane's_buckling_A": 0.17, "outermost_non-metals'_heights_beyond_those_cations_A": {"O": [-0.37, -0.16]}, "contacts_from_the_film_to_the_electrode": [{"pair": "Pb–Ti", "per_nm2": 6.3, "shortest_and_mean_A": [2.9, 2.9]}], "Bader_charge_of_the_electrode's_nearer_half_e_per_nm2": 0.49, "outermost_non-metals'_mean_Bader_charges_e": {"O": -1.23}, "search": "Of 8 structures relaxed on PET-MAD, no other was distinct and low enough to try in DFT."}}, "r²SCAN+rVV10_structure": {"formula": "O50Pb18Ti28Zr8N20", "cell_A": [[5.64, 0.0, 0.0], [0.0, 5.64, 0.0], [2.82, 2.82, 48.513]], "only_these_atoms_are_printed": "those from 0.7 Å inside the outermost cations' planes to 3.7 Å outside", "atoms_x_y_z_A": "Ti 0.00 0.00 -3.15; Ti 2.82 2.82 -3.15; N 1.41 1.41 -2.94; N 4.23 4.23 -2.94; N 4.23 1.41 -2.94; N 1.41 4.23 -2.94; Ti 0.00 2.82 -2.36; Ti 2.82 0.00 -2.35; O 0.00 2.82 -0.61; O 2.82 0.00 -0.55; Pb 0.00 0.00 0.00; Pb 2.82 2.82 0.00; O 0.00 2.82 33.64; O 2.82 0.00 33.85; Pb 0.00 0.00 34.01; Pb 2.82 2.82 34.01; N 4.23 4.23 36.77; N 1.41 1.41 36.77; N 1.41 4.23 36.77; N 4.23 1.41 36.77; Ti 2.82 0.00 36.89; Ti 0.00 0.00 36.91; Ti 2.82 2.82 36.91; Ti 0.00 2.82 36.93"}}, "notes_on_the_results": {"doubts": ["In this stack, spin moves r²SCAN+rVV10's barriers by up to 0.166 eV (5.9% of its gap), and the voltage across the film from 0.610 to 0.448 V (by 27%).", "In this stack, in r²SCAN+rVV10 a band edge at a face is within 0.3 eV of the Fermi level or past it, so carriers may spill into the film and screen it more than they would with the true gap.", "In this stack, the bottom face's electron barrier hardly rises from PBEsol to r²SCAN+rVV10, though the gap does, so electrons in the film probably pin it, and its value with HSE06's edges may be too high."]}, "run_times": ["r²SCAN+rVV10 relaxation of the film's bulk crystal in VASP (10 atoms): 1,257 s on 32 vCPUs (AMD EPYC).", "r²SCAN+rVV10, PBEsol, LDA, RPBE, TASK band edges of the film's bulk crystal in VASP (10 atoms): 85 s on 32 vCPUs (Intel Xeon).", "r²SCAN+rVV10, HSE06 band edges of the film's bulk crystal in VASP (10 atoms): 693 s on 32 vCPUs (Intel Xeon).", "r²SCAN+rVV10 Berry phases and PBEsol optical permittivity of the film's bulk crystal in VASP (10 atoms): 936 s on 32 vCPUs (AMD EPYC).", "r²SCAN+rVV10 relaxation of an electrode's bulk crystal in VASP (8 atoms): 752 s on 16 vCPUs (AMD EPYC).", "search for an interface's structure with the learned potential PET-MAD, 2 runs (74 atoms): 38 to 40 s each on 8 vCPUs (AMD EPYC).", "first relaxation of a capacitor with the learned potential PET-MAD (124 atoms): 21 s on 8 vCPUs (AMD EPYC).", "r²SCAN+rVV10 relaxation of a capacitor in VASP, with steps from PET-MAD (124 atoms): 5,141 s on 32 vCPUs (AMD EPYC).", "r²SCAN+rVV10 single point of a capacitor in VASP, with Bader charges by critic2 (124 atoms): 959 s on 32 vCPUs (AMD EPYC).", "PBEsol, LDA, RPBE single points of a capacitor in VASP (124 atoms): 1,198 s on 32 vCPUs (Intel Xeon).", "PBEsol single point of a capacitor in VASP (124 atoms): 1,383 s on 32 vCPUs (Intel Xeon).", "r²SCAN+rVV10 single point of a capacitor with spin in VASP (124 atoms): 3,122 s on 32 vCPUs (Intel Xeon).", "TASK single point of a capacitor in VASP (124 atoms): 1,137 s on 32 vCPUs (AMD EPYC).", "r²SCAN+rVV10 band edges and Berry phase of a crystal that repeats the film's middle in VASP (10 atoms): 78 s on 32 vCPUs (AMD EPYC)."]}